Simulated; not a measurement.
{"formula": "V2O3F3", "space_group": "P1", "property": "relaxed structure and formation energy", "method": {"name": "r²SCAN+U (U = 1 eV on V)", "program": "dft", "known_error": "On oxides and halides with a U in our tests, it missed measured formation enthalpies by 0.03 eV per atom and volumes by 1% on average. Its competing phases and elements may have used any of our builds. Put on one zero, their energies agreed within 0.13 meV per atom in nine of ten, but about one magnetic run in fifty ended in another state."}, "notes": ["The hull is built from a list of measured and predicted phases of these elements, in the same method. Most of those were relaxed by a learned potential and then loosely by DFT, which in a few left the potential's cell as it was.", "The energies of the metals with a U, and of O₂, F₂ and Cl₂, each have a shift that is fitted to measured formation enthalpies.", "In our tests on fluorides of Cr and Co, the method favoured the metal's higher valence by about 0.2 eV per metal atom, which bears on the energy above the hull.", "A label such as V1 counts that element's sites, in the structure's order.", "The formation energy is relative to V's fitted energy, O₂'s fitted energy and F₂'s fitted energy.", "Its gap is called direct or indirect in the zone of the magnetic cell, which is twice as large as the crystal's primitive cell and folds its bands.", "In our tests on six oxides and oxyhalides of Ti or V with one d electron, the gap in r²SCAN with a U was 0.1 to 0.7 eV too narrow in three, but about 0.8 too wide in the three whose measured gaps are only 0.1 to 0.2 eV.", "r²SCAN+U can choose the wrong magnetic order, or give one to a crystal that really has none.", "A U can give moments to a compound with one d electron that really has none, as it does the metal SrVO₃, and VO₂, whose ions really pair."], "caution": "Some of these results are doubtful; see the notes after them.", "structure": {"cell": {"a": 5.124, "b": 5.16, "c": 9.086, "alpha": 75.01, "beta": 73.62, "gamma": 60.61}, "sites": [["V", "1a", 0, 0, 0], ["V", "1a", 0.1777, 0.2673, 0.2607], ["V", "1a", 0.4041, 0.5366, 0.5001], ["V", "1a", 0.6966, 0.787, 0.7606], ["O", "1a", 0.0856, 0.7062, 0.6203], ["O", "1a", 0.153, 0.0653, 0.1146], ["O", "1a", 0.286, 0.4617, 0.3712], ["O", "1a", 0.3018, 0.8279, 0.8682], ["O", "1a", 0.7423, 0.9483, 0.8753], ["O", "1a", 0.8586, 0.3105, 0.3748], ["F", "1a", 0.4313, 0.8825, 0.3746], ["F", "1a", 0.5014, 0.1437, 0.6175], ["F", "1a", 0.5806, 0.2074, 0.1187], ["F", "1a", 0.6547, 0.5626, 0.6194], ["F", "1a", 0.8913, 0.3818, 0.8722], ["F", "1a", 0.9948, 0.6434, 0.1217]], "relaxed_in": "r²SCAN+U (U = 1 eV on V)", "before_relaxation": {"source": "a calculated one from the Materials Project", "space_group": "P1", "cell": {"a": 5.195, "b": 5.252, "c": 9.254, "alpha": 75.13, "beta": 73.74, "gamma": 60.63}, "sites": [["V", "1a", 0, 0, 0], ["V", "1a", 0.1773, 0.2657, 0.2603], ["V", "1a", 0.4079, 0.5303, 0.5006], ["V", "1a", 0.7018, 0.7849, 0.7611], ["O", "1a", 0.0859, 0.7044, 0.6208], ["O", "1a", 0.1568, 0.0624, 0.1154], ["O", "1a", 0.2804, 0.4582, 0.3741], ["O", "1a", 0.3073, 0.8252, 0.871], ["O", "1a", 0.7483, 0.953, 0.8759], ["O", "1a", 0.8482, 0.3136, 0.3737], ["F", "1a", 0.4252, 0.8807, 0.3758], ["F", "1a", 0.4972, 0.1403, 0.6191], ["F", "1a", 0.5821, 0.2123, 0.1197], ["F", "1a", 0.6563, 0.5572, 0.6202], ["F", "1a", 0.903, 0.3816, 0.873], ["F", "1a", 0.9956, 0.6443, 0.1217]]}}, "values": {"formation_energy_eV_per_atom": -2.655, "energy_above_hull_meV_per_atom": 21, "band_gap_eV": 1.49, "gap_is_direct": false, "least_direct_gap_eV": 1.51, "density_g_per_cm3": 3.46, "volume_Å3_per_atom": 12.42, "magnetic_order": "antiferromagnetic", "kind_of_order_is_decided_in_this_method": true, "net_moment_μB_per_formula_unit": 0.0, "dimensions_of_bonding": 3, "is_polar": true, "nearest_neighbours_Å": {"V–O": 1.61, "V–F": 1.89}, "neighbours": {"V1 and V3": "3 O (2 at 1.65 to 1.66 and 1 at 2.11 to 2.15 Å, the nearest two 102 to 103° apart) and 3 F at 1.89 to 1.99 Å [VO₃F₃ octahedron, uneven bonds, angles 77 to 103°]", "V2 and V4": "3 O (1 at 1.61 to 1.62 and 2 at 1.91 to 1.95 Å) and 3 F at 1.94 to 2.05 Å [VO₃F₃ octahedron, uneven bonds, angles 82 to 98°]", "O1, O2, O3, O4 and O5": "2 V (1 at 1.62 to 1.66 and 1 at 1.91 to 2.11 Å) (145 to 164° apart)", "O6": "2 V at 1.61 and 2.15 Å (159° apart)", "F1, F2, F3, F4 and F6": "2 V at 1.89 to 2.05 Å (140 to 160° apart)", "F5": "2 V at 1.91 and 1.96 Å (169° apart)"}, "shortest_distances_of_other_pairs_Å": {"V–V": 3.42}, "lowest_mixture_of_other_formulas": [{"formula": "VOF2", "space_group": "Cc", "share_of_atoms": 0.5, "formation_energy_eV_per_atom": -2.88, "structure_is_from": "our own calculations"}, {"formula": "V2O3F4", "space_group": "C2/c", "share_of_atoms": 0.281, "formation_energy_eV_per_atom": -2.61, "structure_is_from": "our own calculations"}, {"formula": "V2O5", "space_group": "P4/n", "share_of_atoms": 0.219, "formation_energy_eV_per_atom": -2.296, "structure_is_from": "our own calculations"}], "energy_above_that_mixture_meV_per_atom": 21}, "notes_on_the_results": {"notes": ["DFT reaches this structure both by itself and after a learned potential has taken the relaxation's first steps. No distortion of lower symmetry was looked for, except any that an order of spins or orbitals brings, so the crystal may be unstable against one.", "Through its 3 O and 3 F, each V shares corners with 6 V (V–O/F–V 140 to 169°).", "Another structure of this formula, one from the Materials Project in space group P1 too but with its atoms arranged differently, lies 9 meV per atom below the crystal. That structure has a formation energy of −2.665 eV per atom and 12.4 Å³ per atom, and is listed with 24 atoms in its primitive cell. On its own mesh of k-points, that structure's gap is 1.2 eV in r²SCAN+U (a full calculation may find another magnetic order, and a gap that differs by about 1 eV).", "The V₂O₅ in the mixture lies 11 meV per atom below a measured form, which is in space group Pmmn (COD 2020756).", "Occupations of the d shells' natural orbitals, out of 1 for each spin, with U = 1 eV on V: V1, majority 0.40, 0.38, 0.35, 0.31, 0.28 and minority 0.36, 0.30, 0.27, 0.24, 0.21; V2, majority 0.90, 0.36, 0.31, 0.29, 0.21 and minority 0.32, 0.24, 0.22, 0.21, 0.09; V3, majority 0.39, 0.37, 0.35, 0.31, 0.27 and minority 0.36, 0.31, 0.27, 0.25, 0.21; V4, majority 0.89, 0.36, 0.30, 0.28, 0.22 and minority 0.32, 0.23, 0.22, 0.21, 0.09.", "The electrons with a U may settle in several states, and this is the lowest that a search found in this cell."]}, "run_times": {"relaxation_and_ground_state": ["The learned potential PET-OMat, first guess at the structure, which DFT may not use (16 atoms): 11 s on 4 vCPUs (Intel Xeon).", "r²SCAN+U single point, 28 runs (spin-polarised): from 8 s (16 atoms, 60 k-points, light settings) to 83 s (32 atoms, 112 k-points) on 16 vCPUs, summing to 12 min.", "r²SCAN+U single point (16 atoms, 60 k-points, light settings): 17 s on 4 vCPUs (Intel Xeon).", "r²SCAN+U search for the lowest filling of the orbitals, 3 runs (spin-polarised, light settings): from 22 s (16 atoms, 12 k-points) to 40 s (32 atoms, 8 k-points) on 4 vCPUs (Intel Xeon), summing to 92 s.", "r²SCAN+U relaxation, 5 runs (16 atoms): from 24 s (32 k-points, spin-polarised, 7 steps) to 66 s (500 k-points, 4 steps) on 16 vCPUs (Intel Xeon), summing to 3.3 min.", "r²SCAN+U single point with band energies, 2 runs (32 atoms, 112 k-points, spin-polarised): 76 s (bands at 37 k-points) and 1.8 min (bands at 69 k-points) on 16 vCPUs (Intel Xeon).", "Together these used 5.0 vCPU-hours."]}}